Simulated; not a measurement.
{"case": "S in place of Si at the interface of CoSi₂(001) on Si(001), with half a plane of Co", "method": "The results below are calculated by density functional theory, and not measured. Each follows the name of its functional. The learned potential PET-MAD relaxed 236 starting structures. From its lowest, undistorted sites and displacements of the best, r²SCAN in our DFT code (PAW, 500 eV, Gaussian smearing of 0.1 eV) relaxed 25 to 0.02 eV/Å on a shifted 3×3 k-mesh, and gave the listed sites' values on 6×6. The slab has a dipole correction. Its two ends are held, at the distance that PET-MAD's relaxation or else the clean cell gave, unless r²SCAN's stress across it was over 0.3 GPa and so reset that. HSE06, also in our DFT code, ran on the whole cell at r²SCAN's structures. Its value is its difference from r²SCAN on 4×4, added to r²SCAN's. Taking that on 3×3 instead moves the energies and shifts that are given by up to 0.04 eV. For 5 of HSE06's sites our DFT code warned that a state with a gap or unpaired electrons might lie lower, which wasn't pursued. Band edges are the bulk crystal's in the same functional, placed in the cell by the potential at its atoms. For the lower density, only each region's lowest site, and any undistorted rival of a distorted one, were relaxed again by r²SCAN in a wider cell, with spin where they had it and values on 3×3. The meshes leave a change of under about 0.03 eV between the densities unresolved. A site has spin only where a moment is given. Nothing has spin–orbit coupling.", "check_against_measurements": "This method failed its check against measurements: r²SCAN missed 14 segregation and partition energies at silicides and germanides by 0.46 eV (root mean square), against 0.28 eV for guessing zero, though nearly all of those rest on one study each and about half weren't at equilibrium. Its shifts at the lowest site missed 22 measured changes in the effective barrier, mostly at unknown densities of dopant, by 0.26 eV, against 0.29 eV for guessing no change, and had the right sign for only 11 of the 15 that were 0.1 eV or more. No measurement tested the segregation energy from the semiconductor's interior, which site is lowest, the barriers themselves, or any value in HSE06 or at the lower density.", "numerical_checks": "In 24 cases at contacts, r²SCAN single points in VASP came within 0.08 eV of our DFT code's for one segregation energy each and any shift, and a finer k-mesh moved those by up to 0.04 eV. A longer search found no lower site for that energy but for a form of Se in Si that only a dense sheet can take. A slab thinner by a fifth moved four dopants' energies at one contact by up to 0.07 eV from the semiconductor's interior and 0.13 eV from the metal's.", "limits": "This is one ordered interface at 0 K, with one dopant atom in each cell. It has no steps, dislocations, vacancies, clusters or second phases, which can dominate a real sample, and nothing tests whether so much of the dopant would dissolve.", "interface": "Calculated figures here are r²SCAN's, unless another method is named. CoSi₂ (fluorite type, space group Fm-3m, with a = 5.32 Å before straining) is laid with its (001) face on Si(001), and its [1 0 0] direction along the semiconductor's [1 0 0]. The semiconductor has r²SCAN's own lattice, and the contact is strained to fit it, by +2.4% both along that direction and across it. That leaves it under a mean tension of 3.8 GPa, which a relaxed film lacks. That stress lowers a dopant's energy inside the contact by about 0.12 eV for each 5 Å³ that it adds, and does the opposite for one that shrinks the crystal. The Si ends in a plane of 4 Si, with 2 bonds between those atoms. The next plane has 2 Co, and the one over it 8 Si. The bonds from the semiconductor to the contact, up to 1.2 times the sum of the covalent radii, are 6 Si–Co of 2.31 to 2.32 Å and 4 Si–Si of 2.37 to 2.48 Å. The slab has 30 Å of the semiconductor under 14 Å of the contact. The contact's far face is held on the strained crystal's sites, and is bare. Hydrogen closes every bond of the semiconductor's far face. The learned potential PET-MAD searched over where each crystal ends and how the two lie, with single atoms of Co and Si added or removed, and r²SCAN relaxed 10 of its lowest structures. The lowest of those was taken. Short anneals with that potential then found no lower arrangement of the same atoms. The search may have missed a lower structure, and kept only abrupt ones, so any mixing or further reaction of the two crystals is left out. The structure wasn't compared with a measured one.", "definitions": "The segregation energy is that of the cell with S on the lowest site found at the interface, less that with it on the lowest found in one side's interior, both in place of Si. It is negative where the dopant prefers the interface, which reaches from about 3.8 Å under the boundary to 3.8 Å over it. The boundary is the height at which Si, below, meets CoSi₂. The energies in sites count from that lowest site at the interface. Every cell is neutral and has one dopant, so in an interior too the dopants form a sheet. Its carriers can pass to the other side, 1 to 2 nm away, so that reference isn't a bulk crystal's at a set Fermi level. The shift is the doped cell's barrier for electrons less the clean cell's, from the electrostatic potential at the deep atoms of each side, so that it includes any band bending in the first 1 to 2 nm. The barrier for holes changes by as much the other way. A barrier lies between the Fermi level and a band edge of bulk Si, and is negative where the Fermi level is in that band. S was also tried in place of Co or as an interstitial, with DFT only where the potential put that near the lowest. Sites that replace different atoms are compared at the chemical potentials that the crystals Si and CoSi₂ set.", "warnings": ["In r²SCAN the fit leaves CoSi₂ under a mean tension of 3.8 GPa, which can move a misfitting dopant's energy there by tenths of an eV from a relaxed film's.", "Some of these results are doubtful; see the notes after them."], "dopant_density_in_1e14_per_cm2": 1.69, "segregation_energy_eV": {"from the interior of Si": {"r2SCAN": -1.46, "HSE06": -1.77}, "from the interior of CoSi₂": {"r2SCAN": -1.07, "HSE06": -0.94}}, "electron_barrier_shift_eV": {"r2SCAN": -0.03, "HSE06": -0.05}, "lowest_site_at_the_interface": {"relaxed_in": "r2SCAN", "place": "the second atomic layer of CoSi₂", "sort": "in place of Si", "height_over_the_boundary_A": 2.0, "neighbours": "3 Co at 2.21 to 2.23 Å", "replaces_atom": 102}, "partition_energy_eV": {"inside CoSi₂ less inside Si": {"r2SCAN": -0.4, "HSE06": -0.83}}, "barriers_eV": {"r2SCAN": {"clean": {"for electrons": 0.59, "for holes": 0.19}, "doped": {"for electrons": 0.56, "for holes": 0.22}}, "HSE06": {"clean": {"for electrons": 0.81, "for holes": 0.35}, "doped": {"for electrons": 0.76, "for holes": 0.4}}}, "at_a_lower_density_in_r2SCAN": {"dopant_density_in_1e14_per_cm2": 0.84, "segregation_energy_eV": {"from the interior of Si": -1.52, "from the interior of CoSi₂": -0.89}, "electron_barrier_shift_eV": -0.04, "neighbours_at_the_interface": "3 Co at 2.22 to 2.23 Å"}, "over_all_sorts_of_site_in_r2SCAN": {"lowest_sort": {"at the interface": "as an interstitial", "inside Si": "in place of Si", "inside CoSi₂": "in place of Co"}, "segregation_energy_eV": {"from the interior of Si": -1.5, "from the interior of CoSi₂": -0.98}, "electron_barrier_shift_eV": 0.06}, "sites": [{"relaxed_in": "r2SCAN", "place": "the interior of Si", "sort": "in place of Si", "height_over_the_boundary_A": -14.0, "neighbours": "4 Si at 2.44 to 2.49 Å", "replaces_atom": 45, "counts_as_the_interface": false, "energy_eV": {"r2SCAN": 1.46, "HSE06": 1.77}, "raises_the_upper_ends_levels_against_the_lowers_by_eV": {"r2SCAN": 0.64}}, {"relaxed_in": "r2SCAN", "place": "the seventh atomic layer of Si", "sort": "in place of Si", "height_over_the_boundary_A": -8.6, "neighbours": "4 Si at 2.39 to 2.54 Å", "replaces_atom": 49, "counts_as_the_interface": false, "energy_eV": {"r2SCAN": 1.38}, "raises_the_upper_ends_levels_against_the_lowers_by_eV": {"r2SCAN": 0.58}}, {"relaxed_in": "r2SCAN", "place": "the third atomic layer of Si", "sort": "in place of Si", "height_over_the_boundary_A": -3.4, "neighbours": "3 Si at 2.31 to 2.34 Å", "replaces_atom": 80, "counts_as_the_interface": true, "energy_eV": {"r2SCAN": 0.67, "HSE06": 0.85}, "electron_barrier_shift_eV": {"r2SCAN": -0.61, "HSE06": -0.81}}, {"relaxed_in": "r2SCAN", "place": "the second atomic layer of Si", "sort": "in place of Si", "height_over_the_boundary_A": -1.9, "neighbours": "3 Si at 2.30 to 2.33 Å", "replaces_atom": 87, "largest_move_of_another_atom_A": 0.9, "counts_as_the_interface": true, "energy_eV": {"r2SCAN": 0.35}, "electron_barrier_shift_eV": {"r2SCAN": -0.6}}, {"relaxed_in": "r2SCAN", "place": "the first atomic layer of Si", "sort": "in place of Si", "height_over_the_boundary_A": -0.6, "neighbours": "3 Si at 2.27 to 2.43 Å", "replaces_atom": 82, "moved_off_that_site_A": 0.6, "counts_as_the_interface": true, "energy_eV": {"r2SCAN": 0.16}, "electron_barrier_shift_eV": {"r2SCAN": -0.33}}, {"relaxed_in": "r2SCAN", "place": "the interface", "sort": "as an interstitial", "height_over_the_boundary_A": -0.1, "neighbours": "1 Si at 2.08 Å and 1 Co at 2.24 Å", "counts_as_the_interface": true, "energy_eV": {"r2SCAN": -0.03, "HSE06": 0.01}, "electron_barrier_shift_eV": {"r2SCAN": 0.06, "HSE06": 0.07}}, {"relaxed_in": "r2SCAN", "place": "the second atomic layer of CoSi₂", "sort": "in place of Si", "height_over_the_boundary_A": 1.7, "neighbours": "3 Co at 2.24 to 2.27 Å", "replaces_atom": 109, "counts_as_the_interface": true, "energy_eV": {"r2SCAN": 0.15}, "electron_barrier_shift_eV": {"r2SCAN": -0.03}}, {"relaxed_in": "r2SCAN", "place": "the second atomic layer of CoSi₂", "sort": "in place of Si", "height_over_the_boundary_A": 2.0, "neighbours": "3 Co at 2.21 to 2.23 Å", "replaces_atom": 102, "counts_as_the_interface": true, "energy_eV": {"r2SCAN": 0.0, "HSE06": 0.0}, "electron_barrier_shift_eV": {"r2SCAN": -0.03, "HSE06": -0.05}}, {"relaxed_in": "r2SCAN", "place": "the interior of CoSi₂", "sort": "in place of Co", "height_over_the_boundary_A": 8.3, "neighbours": "8 Si at 2.52 to 2.56 Å", "replaces_atom": 132, "counts_as_the_interface": false, "energy_eV": {"r2SCAN": 0.95}}, {"relaxed_in": "r2SCAN", "place": "the interior of CoSi₂", "sort": "in place of Si", "height_over_the_boundary_A": 9.6, "neighbours": "4 Co at 2.22 to 2.25 Å", "replaces_atom": 147, "counts_as_the_interface": false, "energy_eV": {"r2SCAN": 1.07, "HSE06": 0.94}}], "change_in_an_electrons_potential_energy": {"about": "In r²SCAN, with the dopant on that lowest site: the median over the other atoms in slices of 4 Å, against the deep atoms of Si.", "height_over_the_boundary_A": [-30, -26, -22, -18, -14, -10, -6, -2, 2, 6, 10, 13], "eV": [0.0, 0.0, 0.0, 0.0, 0.0, 0.0, 0.0, 0.0, -0.01, 0.02, 0.03, 0.03]}, "structures": {"about": "Cartesian positions in Å, both relaxed in r²SCAN. The doped one has the lowest site at the interface, and began from PET-MAD's relaxed structure. Atoms count from 1.", "cell": [[7.6993, 0.0, 0.0], [0.0, 7.6993, 0.0], [0.0, 0.0, 59.4562]], "boundary_z": 38.17, "held_atoms": [1, 2, 9, 10, 17, 18, 25, 26, 33, 34, 35, 36, 37, 38, 39, 40, 144, 145, 146, 152, 153, 154, 160, 161, 162, 168, 169, 170], "clean": ["Si 3.557 3.856 7.873", "Si 3.905 5.781 9.158", "Si 5.825 1.931 10.518", "Si 5.788 3.856 11.878", "Si 0.014 0.006 13.238", "Si 0.016 1.931 14.600", "Si 1.941 5.781 15.961", "Si 1.941 0.007 17.323", "Si 3.557 0.006 7.874", "Si 3.905 1.931 9.159", "Si 5.825 5.781 10.518", "Si 5.788 0.006 11.878", "Si 0.014 3.856 13.239", "Si 0.016 5.781 14.600", "Si 1.941 1.931 15.961", "Si 1.941 3.856 17.321", "Si 7.406 3.856 7.874", "Si 0.055 5.781 9.159", "Si 1.976 1.931 10.518", "Si 1.939 3.856 11.878", "Si 3.863 0.007 13.238", "Si 3.866 1.931 14.600", "Si 5.791 5.781 15.961", "Si 5.790 0.007 17.323", "Si 7.406 0.007 7.874", "Si 0.055 1.931 9.159", "Si 1.976 5.781 10.518", "Si 1.939 0.006 11.878", "Si 3.863 3.856 13.239", "Si 3.866 5.781 14.600", "Si 5.791 1.931 15.961", "Si 5.790 3.856 17.321", "H 2.083 3.855 7.671", "H 4.123 3.855 6.500", "H 2.083 0.006 7.673", "H 4.122 0.007 6.500", "H 0.273 3.855 6.500", "H 5.933 3.857 7.672", "H 5.933 0.007 7.671", "H 0.273 0.007 6.500", "Si 3.866 3.856 18.682", "Si 3.866 5.780 20.045", "Si 5.790 1.933 21.406", "Si 5.790 3.856 22.771", "Si 0.016 0.007 24.124", "Si 0.016 1.927 25.491", "Si 1.940 5.788 26.851", "Si 1.940 0.006 28.226", "Si 3.865 3.859 29.555", "Si 3.866 0.007 18.684", "Si 3.866 1.933 20.045", "Si 5.790 5.780 21.406", "Si 5.790 0.007 22.764", "Si 0.016 3.856 24.133", "Si 0.016 5.786 25.489", "Si 1.940 1.925 26.853", "Si 1.940 3.858 28.199", "Si 3.865 0.006 29.593", "Si 0.016 3.856 18.682", "Si 0.016 5.780 20.045", "Si 1.941 1.933 21.406", "Si 1.941 3.856 22.771", "Si 3.865 0.007 24.124", "Si 3.865 1.927 25.491", "Si 5.790 5.788 26.851", "Si 5.790 0.006 28.226", "Si 0.016 3.859 29.555", "Si 0.016 0.007 18.684", "Si 0.016 1.933 20.045", "Si 1.941 5.780 21.406", "Si 1.941 0.007 22.764", "Si 3.865 3.856 24.133", "Si 3.865 5.786 25.490", "Si 5.790 1.925 26.853", "Si 5.790 3.858 28.199", "Si 0.016 0.006 29.593", "Si 3.865 5.761 30.938", "Si 5.790 1.959 32.291", "Si 5.790 3.851 33.711", "Si 0.015 0.000 34.945", "Si 0.015 1.873 36.401", "Si 1.940 6.361 37.618", "Si 3.865 1.953 30.931", "Si 5.790 5.756 32.300", "Si 5.790 0.013 33.601", "Si 0.015 3.849 35.095", "Si 0.015 5.826 36.381", "Si 1.940 1.075 37.645", "Si 0.016 5.761 30.938", "Si 1.940 1.958 32.291", "Si 1.940 3.851 33.711", "Si 3.865 0.000 34.945", "Si 3.865 1.873 36.401", "Si 5.790 6.361 37.619", "Si 0.016 1.953 30.932", "Si 1.940 5.756 32.300", "Si 1.940 0.013 33.601", "Si 3.865 3.849 35.095", "Si 3.865 5.827 36.380", "Si 5.790 1.075 37.645", "Si 5.792 5.860 39.940", "Si 3.865 7.671 40.126", "Co 1.940 3.902 41.132", "Si 3.865 3.863 42.520", "Si 1.940 5.732 42.592", "Co 0.015 1.969 43.853", "Co 3.865 1.752 38.726", "Si 5.790 1.854 39.991", "Si 3.865 3.625 39.972", "Co 1.940 7.674 41.364", "Si 3.865 0.022 42.622", "Si 1.940 1.966 42.557", "Co 0.015 5.757 43.863", "Si 1.939 5.860 39.940", "Si 0.015 7.670 40.125", "Co 5.790 3.902 41.132", "Si 0.015 3.862 42.520", "Si 5.789 5.732 42.592", "Co 3.865 1.969 43.853", "Co 0.015 1.753 38.726", "Si 1.940 1.854 39.990", "Si 0.015 3.625 39.971", "Co 5.790 7.674 41.364", "Si 0.015 0.023 42.622", "Si 5.790 1.966 42.557", "Co 3.865 5.757 43.863", "Si 1.940 1.945 45.166", "Si 0.015 3.859 45.186", "Co 5.790 0.016 46.464", "Si 1.940 5.786 45.166", "Si 0.015 0.015 45.166", "Co 5.790 3.866 46.477", "Si 5.790 1.945 45.166", "Si 3.865 3.859 45.186", "Co 1.940 0.016 46.464", "Si 5.790 5.786 45.166", "Si 3.865 0.015 45.166", "Co 1.940 3.866 46.477", "Si 0.015 0.023 47.770", "Si 5.790 1.938 47.780", "Co 3.865 5.795 49.073", "Si 5.789 5.793 50.374", "Si 3.865 0.018 50.376", "Co 1.940 3.868 51.663", "Si 3.865 3.868 52.956", "Si 1.940 5.793 52.956", "Si 0.015 3.866 47.774", "Si 5.790 5.790 47.776", "Co 3.865 1.942 49.078", "Si 5.789 1.942 50.372", "Si 3.865 3.868 50.377", "Co 1.940 0.018 51.663", "Si 3.865 0.019 52.956", "Si 1.940 1.943 52.956", "Si 3.865 0.023 47.770", "Si 1.940 1.938 47.780", "Co 0.015 5.795 49.073", "Si 1.940 5.793 50.374", "Si 0.015 0.018 50.376", "Co 5.789 3.868 51.663", "Si 0.015 3.868 52.956", "Si 5.790 5.793 52.956", "Si 3.865 3.866 47.774", "Si 1.940 5.790 47.775", "Co 0.015 1.942 49.078", "Si 1.940 1.942 50.372", "Si 0.015 3.868 50.377", "Co 5.789 0.018 51.663", "Si 0.015 0.019 52.956", "Si 5.790 1.943 52.956"], "doped": ["Si 3.557 3.856 7.886", "Si 3.905 5.781 9.171", "Si 5.825 1.932 10.532", "Si 5.789 3.857 11.893", "Si 0.015 0.008 13.255", "Si 0.017 1.933 14.618", "Si 1.942 5.784 15.980", "Si 1.942 0.010 17.344", "Si 3.557 0.006 7.886", "Si 3.905 1.931 9.171", "Si 5.825 5.782 10.532", "Si 5.789 0.007 11.893", "Si 0.015 3.858 13.255", "Si 0.017 5.783 14.618", "Si 1.942 1.934 15.980", "Si 1.942 3.859 17.342", "Si 7.406 3.856 7.886", "Si 0.055 5.781 9.171", "Si 1.976 1.932 10.532", "Si 1.939 3.857 11.893", "Si 3.864 0.008 13.255", "Si 3.867 1.933 14.618", "Si 5.792 5.784 15.980", "Si 5.792 0.010 17.344", "Si 7.406 0.007 7.886", "Si 0.055 1.931 9.171", "Si 1.976 5.782 10.532", "Si 1.939 0.008 11.893", "Si 3.864 3.858 13.256", "Si 3.867 5.783 14.618", "Si 5.792 1.934 15.980", "Si 5.792 3.859 17.342", "H 2.083 3.855 7.684", "H 4.123 3.855 6.513", "H 2.083 0.006 7.685", "H 4.122 0.007 6.513", "H 0.273 3.855 6.513", "H 5.933 3.857 7.684", "H 5.933 0.007 7.683", "H 0.273 0.007 6.513", "Si 3.867 3.860 18.705", "Si 3.868 5.784 20.068", "Si 5.792 1.938 21.431", "Si 5.792 3.861 22.797", "Si 0.018 0.013 24.152", "Si 0.018 1.933 25.519", "Si 1.941 5.795 26.882", "Si 1.941 0.013 28.259", "Si 3.868 3.868 29.583", "Si 3.867 0.010 18.707", "Si 3.868 1.937 20.068", "Si 5.792 5.784 21.432", "Si 5.792 0.012 22.791", "Si 0.018 3.862 24.160", "Si 0.018 5.792 25.518", "Si 1.942 1.932 26.884", "Si 1.941 3.864 28.232", "Si 3.868 0.014 29.623", "Si 0.018 3.860 18.705", "Si 0.018 5.784 20.069", "Si 1.943 1.938 21.431", "Si 1.944 3.861 22.797", "Si 3.868 0.012 24.154", "Si 3.868 1.932 25.522", "Si 5.795 5.795 26.882", "Si 5.795 0.013 28.259", "Si 0.018 3.863 29.594", "Si 0.018 0.010 18.707", "Si 0.018 1.936 20.069", "Si 1.943 5.785 21.432", "Si 1.944 0.012 22.791", "Si 3.868 3.862 24.163", "Si 3.868 5.791 25.521", "Si 5.794 1.932 26.883", "Si 5.795 3.864 28.232", "Si 0.018 0.012 29.632", "Si 3.868 5.770 30.967", "Si 5.784 1.966 32.329", "Si 5.781 3.859 33.750", "Si 0.017 0.022 34.958", "Si 0.018 1.893 36.412", "Si 1.925 6.354 37.660", "Si 3.868 1.962 30.960", "Si 5.786 5.763 32.337", "Si 5.780 0.020 33.639", "Si 0.018 3.869 35.113", "Si 0.018 5.855 36.384", "Si 1.921 1.073 37.667", "Si 0.018 5.767 30.979", "Si 1.952 1.966 32.329", "Si 1.954 3.859 33.751", "Si 3.867 -0.007 35.006", "Si 3.866 1.864 36.473", "Si 5.809 6.356 37.659", "Si 0.018 1.958 30.976", "Si 1.950 5.762 32.337", "Si 1.954 0.019 33.639", "Si 3.867 3.843 35.159", "Si 3.867 5.818 36.456", "Si 5.812 1.075 37.666", "Si 6.214 5.774 39.921", "S 3.869 7.610 40.157", "Co 1.955 3.899 41.181", "Si 3.866 3.891 42.543", "Si 1.948 5.749 42.583", "Co 0.015 1.944 43.844", "Co 3.866 1.677 38.831", "Si 5.846 1.924 39.995", "Si 3.866 3.569 40.034", "Co 1.954 7.668 41.304", "Si 3.868 0.033 42.639", "Si 1.939 1.953 42.558", "Co 0.014 5.760 43.850", "Si 1.521 5.772 39.921", "Si 0.018 7.778 40.125", "Co 5.778 3.899 41.179", "Si 0.016 3.843 42.534", "Si 5.779 5.749 42.582", "Co 3.865 1.964 43.843", "Co 0.017 1.819 38.718", "Si 1.888 1.925 39.994", "Si 0.017 3.718 39.950", "Co 5.783 7.668 41.303", "Si 0.018 0.008 42.611", "Si 5.792 1.953 42.558", "Co 3.863 5.794 43.864", "Si 1.937 1.941 45.162", "Si 0.015 3.853 45.167", "Co 5.793 0.017 46.469", "Si 1.933 5.791 45.163", "Si 0.015 0.012 45.165", "Co 5.787 3.867 46.463", "Si 5.794 1.941 45.162", "Si 3.865 3.865 45.173", "Co 1.936 0.017 46.469", "Si 5.795 5.792 45.163", "Si 3.864 0.028 45.181", "Co 1.942 3.867 46.463", "Si 0.015 0.018 47.771", "Si 5.790 1.945 47.775", "Co 3.864 5.794 49.071", "Si 5.789 5.792 50.373", "Si 3.865 0.020 50.377", "Co 1.940 3.868 51.663", "Si 3.865 3.868 52.956", "Si 1.940 5.793 52.956", "Si 0.015 3.866 47.763", "Si 5.790 5.788 47.775", "Co 3.864 1.944 49.074", "Si 5.789 1.943 50.371", "Si 3.865 3.867 50.378", "Co 1.940 0.018 51.663", "Si 3.865 0.019 52.956", "Si 1.940 1.943 52.956", "Si 3.865 0.022 47.773", "Si 1.940 1.944 47.774", "Co 0.015 5.792 49.074", "Si 1.940 5.792 50.373", "Si 0.015 0.019 50.378", "Co 5.789 3.868 51.663", "Si 0.015 3.868 52.956", "Si 5.790 5.793 52.956", "Si 3.864 3.867 47.767", "Si 1.939 5.788 47.775", "Co 0.015 1.942 49.076", "Si 1.940 1.943 50.371", "Si 0.015 3.866 50.379", "Co 5.789 0.018 51.663", "Si 0.015 0.019 52.956", "Si 5.790 1.943 52.956"]}, "notes_on_the_results": {"warnings": ["On some of the other sites r²SCAN's Fermi level reaches a band edge, which limits their shifts.", "A form of the main sites' sort that r²SCAN puts up to 0.3 eV lower was set aside, in which an atom beside S bonds to one beside its copy in the next cell. Where such forms were tried in a wider cell of bulk-like Si, they didn't survive.", "Inside CoSi₂, r²SCAN puts S 0.12 eV lower in place of Co, so the main value from there isn't counted from its lowest site.", "In r²SCAN the segregation energy from CoSi₂ changes by +0.18 eV at the lower density, so the main value isn't a lone dopant's."]}, "run_times": ["r²SCAN relaxation in our DFT code, 34 runs (170 to 340 atoms): 144 to 656 s each on 16 vCPUs (AMD EPYC, Intel Xeon).", "search of the dopant's sites with the learned potential PET-MAD (170 atoms): 564 s on 16 vCPUs (AMD EPYC).", "r²SCAN single point in our DFT code, 32 runs (2 to 340 atoms): 3 to 738 s each on 16 vCPUs (AMD EPYC, Intel Xeon).", "HSE06 single point in our DFT code, 11 runs (170 to 171 atoms): 312 to 637 s each on 32 vCPUs (AMD EPYC).", "run in our DFT code that needed a larger machine (170 atoms): 402 s on 32 vCPUs (AMD EPYC).", "HSE06 single point in our DFT code (170 atoms): 787 s on 60 vCPUs (Intel Xeon).", "HSE06 single point in our DFT code (2 atoms): 7 s on 16 vCPUs (AMD EPYC).", "r²SCAN band edges of a bulk crystal in our DFT code, 2 runs (2 atoms): 5 s each on 16 vCPUs (AMD EPYC).", "HSE06 band edges of a bulk crystal in our DFT code (2 atoms): 7 s on 16 vCPUs (AMD EPYC)."]}